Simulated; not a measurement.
{"fragment": "AlH3(N(CH3)3)", "formula": "AlC3H12N", "covered_by": "Al*, 16 in the cell, or 15.8 a nm²", "face": "RhAl(110)", "about": "Part of a network of reactions for the thermal atomic layer deposition of RhAl on itself. The slab was cut from the crystal at rev-vdW-DF2's lattice (a = 2.990 Å), and is 6.4 Å thick, with its lowest 50% of atoms held and Al and Rh outermost. In rev-vdW-DF2 it had the lowest surface energy of 8 endings of 5 low-index faces that aren't polar, each in its smallest cell, at chemical potentials midway between those of the film's equilibria with its two neighbouring solids. In rev-vdW-DF2's tests of this slab with Cl, CO and an adatom, a finer k-mesh than the energies' moved an energy of adsorption by up to 0.04 eV (2.3%), a wider cell (where the site was the same) by 0.009 eV (0.5%), and more held layers by 0.06 eV (3.7%), where the percentages are of those energies' mean size.", "method": "Plane-wave PAW DFT in our DFT code. rev-vdW-DF2 made the structures and vibrations, from starts that learned potentials proposed, and r²SCAN+rVV10, optB88-vdW and RPBE are single points on those structures. optB88-vdW is close kin to rev-vdW-DF2, so their agreement shows little. RPBE has no dispersion, so it binds large fragments too weakly, to the slab and to each other. A star marks what is adsorbed. Energies are electronic, with no zero-point energy unless they say so. PET-MAD ran with D3 dispersion. The slab is Al32Rh32, with its lowest 32 atoms held, in a cell of 1.01 nm² by 27.5 Å, with a dipole correction. Its k-mesh is 2×2 shifted for structures and 3×3 for energies, which are extrapolated from a Gaussian smearing of 0.2 eV. Each energy had a search for lower electronic states. rev-vdW-DF2's also tested for a magnet, and the other methods have spin only where it found one. In a bond or a structure the slab's atoms are marked (s) and the layer's (l), and z is from the slab's highest atom under the layer alone. Atoms count as bonded within 1.22 times the sum of their covalent radii plus 0.1 Å, and hollows of different stacking aren't told apart. Wavenumbers are with the slab held still, so by the reduced mass the stretch of a bond to one of its atoms is too low, by up to about half where that atom is much the lighter. The layer is held still too, so the stretch of a heavy atom's bond to one of its light atoms can be several times too low. The layer serves as the surface. Its atoms stay near their places in the lowest arrangement found in which all touch the slab, and none of the slab's moves by over about 1.8 Å. Each energy is taken against that layer alone. Whatever the equation names is added to the whole layer. Whether such a layer would form, or last at a process's temperature, isn't tested here.", "the_layer_alone_in_rev-vdW-DF2": {"copies_by_their_bonds": {"Al to 1 Al and 1 Rh": 4, "Al to 1 Al and 2 Rh": 4, "Al to 2 Al and 1 Rh": 4, "Al to 2 Al": 2, "Al to 2 Al and 2 Rh": 2}, "contacts_of_bonding_length_between_copies": {"Al–Al": 48}}, "known_errors": ["Against 9 binding energies of H, O and small molecules on Ru, Rh and Ir, derived from measurements, the mean absolute error was 0.33 eV (29% of the mean size) in rev-vdW-DF2, 0.49 (43%) in r²SCAN+rVV10, 0.33 (29%) in optB88-vdW and 0.29 (25%) in RPBE. In rev-vdW-DF2, all of them were too strong. RPBE's error is mostly that of NH₃ and two alkanes, which it binds too weakly or not at all. In rev-vdW-DF2, 7 differences between them of over 0.2 eV (0.61 on average) were 25% off, and 100% had the right sign. So rev-vdW-DF2 missed our pass mark (0.2 eV and 25%, with differences under 50% off and 85% right in sign). Trends between faces are barely tested. No measured case had a halogen, a precursor or a large ligand, or was on Mo or a compound.", "In all 26 whole reactions that were checked against tabulated enthalpies (of metal halides, carbonyls and RuO₄), all four methods put the way from the gaseous precursor to the film too far uphill, by a mean 1.6 to 1.9 eV a molecule (47% to 57% of the mean size). Their spread doesn't show this error, and how it's shared among the steps is unknown.", "That check is of clean faces. Among spectators only two values were checked, water's binding among O on Ru and CO's barrier to burning among O on Rh (with 0.44 of a layer, against the measured 0.5), and the mean absolute error was 0.18 eV (20% of the mean size) in rev-vdW-DF2, 0.33 (37%) in r²SCAN+rVV10, 0.18 (21%) in optB88-vdW and 0.27 (30%) in RPBE. These are too few for a pass.", "A lower arrangement may exist. A fragment that is no step's reactant has seldom had such a start.", "Of 161 random states and tops on covered faces, a search twice as long from another seed found one lower by over 0.1 eV for 29 (18%), by 1.12 eV at most, and only a higher one for 25. It found one for 1 of the 2 that had none.", "In 14 random cases with no spin in the narrower cells, VASP's r²SCAN+rVV10 gave the saddles' heights over their two ends within 0.008 eV of this program's on average (1.0% of their mean size), and 0.04 eV at worst."], "search": "The learned potential PET-MAD relaxed 112 starts, and then 96 changes to the lowest. The starts brought the free molecule down onto the layer, and as that could bond its centre to the surface, 72 more were docked. Another learned potential relaxed the lowest again, with more starts. DFT relaxed 5 of the proposed structures.", "reaction": "AlH3(N(CH3)3)(g) → AlH3(N(CH3)3)*", "its_energy_eV": {"covered": {"rev-vdW-DF2": -1.3, "r²SCAN+rVV10": -1.19, "optB88-vdW": -1.37, "RPBE": -0.48, "range": "0.89 eV, 82% of their mean size (0.18 eV without RPBE)", "signs": "agree"}, "clean": {"rev-vdW-DF2": -3.18, "r²SCAN+rVV10": -3.62, "optB88-vdW": -3.03, "RPBE": -2.24}}, "rise_from_the_clean_face_eV": {"rev-vdW-DF2": 1.88, "r²SCAN+rVV10": 2.44, "optB88-vdW": 1.65, "RPBE": 1.75, "range": "0.79 eV, 41% of their mean size (0.79 eV without RPBE)", "signs": "agree"}, "in_rev-vdW-DF2": {"bonded": "Al to 3 Al; H to 1 Al (×2)", "bonded_on_the_clean_face": "Al to 1 Al and 2 Rh; H to 1 Rh (×2)", "bonds_to_the_slab_Å": {"Al1–Al(l)": [2.75, 2.83, 2.91], "H15–Al(l)": [1.72], "H17–Al(l)": [1.73]}, "own_bonds_Å": {"Al1–N6": 2.15, "C2–N6": 1.48, "N6–C7": 1.48, "N6–C11": 1.48, "Al1–H15": 1.8, "Al1–H16": 1.6, "Al1–H17": 1.79}, "bader_charge_e": -0.52, "bader_charges_e": {"Al1": 1.92, "C2": 0.28, "N6": -1.09, "C7": 0.29, "C11": 0.29}, "work_function_eV": {"the_layer_alone": 4.21, "with_it": 2.92}, "wavenumbers_cm-1": "34 48 62 96 134 152 230 235 258 275 292 303 406 416 430 475 581 618 637 804 985 986 1031 1032 1048 1080 1081 1206 1223 1232 1385 1387 1420 1424 1425 1429 1444 1448 1451 1462 1474 1796 2912 2921 2927 2993 3010 3011 3023 3047 3048", "structure_Å": "Al1 0.00 0.00 4.75; C2 -1.32 -2.47 5.94; H3 -0.61 -3.06 5.34; H4 -2.19 -2.23 5.32; H5 -1.64 -3.07 6.81; N6 -0.67 -1.22 6.40; C7 0.52 -1.56 7.22; H8 0.21 -2.13 8.11; H9 1.22 -2.16 6.63; H10 1.02 -0.63 7.53; C11 -1.61 -0.44 7.23; H12 -1.14 0.51 7.52; H13 -2.52 -0.22 6.65; H14 -1.88 -1.01 8.13; H15 -1.75 0.43 4.72; H16 0.71 1.11 5.67; H17 1.15 -1.36 4.62; Al(l) 0.34 0.50 1.99; Al(l) -2.14 0.32 3.05; Al(l) 1.40 -1.83 2.98"}, "doubts": ["Some of these results are doubtful; see the notes after them."], "notes_on_the_results": {"doubts": ["AlH3(N(CH3)3)* moves distant atoms of the slab or the layer by up to 0.57 Å, so its energy may include a change of the face itself.", "In rev-vdW-DF2 1 of 5 starts of AlH3(N(CH3)3)* didn't stay as they were. The lowest of those moved an atom of the surface by 1.8 Å, 0.00 eV below the given state.", "On PET-MAD 16 of 112 starts of AlH3(N(CH3)3)* on the clean face broke up, so it may split as it lands. Its state is only the lowest that stayed whole."]}, "run_times": ["a search for a fragment's layers with the learned potential PET-MAD (84 atoms): 952 s on 16 vCPUs (AMD EPYC).", "anneals by molecular dynamics, and relaxations with a learned potential, and not DFT (80 atoms): 127 s on one shared H100.", "relaxations with a learned potential, and not DFT, 2 runs (80 to 97 atoms): 1 to 33 s each on one shared H100.", "rev-vdW-DF2 relaxation of a slab in our DFT code, 8 runs (80 to 97 atoms): 39 to 399 s each on 16 vCPUs (AMD EPYC, Intel Xeon).", "rev-vdW-DF2 single point on a slab in our DFT code, with a search for lower electronic states, 4 runs (80 to 97 atoms): 32 to 377 s each on 16 vCPUs (AMD EPYC, Intel Xeon).", "a search for a fragment's poses with the learned potential PET-MAD (97 atoms): 1,606 s on 16 vCPUs (Intel Xeon).", "r²SCAN+rVV10 single point on a slab in our DFT code, with a search for lower electronic states, 2 runs (80 to 97 atoms): 154 to 458 s each on 16 vCPUs (AMD EPYC, Intel Xeon).", "optB88-vdW single point on a slab in our DFT code, with a search for lower electronic states, 2 runs (80 to 97 atoms): 33 to 44 s each on 16 vCPUs (AMD EPYC).", "RPBE single point on a slab in our DFT code, with a search for lower electronic states, 2 runs (80 to 97 atoms): 27 to 55 s each on 16 vCPUs (AMD EPYC, Intel Xeon).", "rev-vdW-DF2 force constants of an adsorbate by finite differences in our DFT code, 3 runs (97 atoms): 699 to 1,168 s each on 16 vCPUs (Intel Xeon)."]}